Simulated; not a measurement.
{"subject": "MgZnO₂ with Si on 6.25% of the Mg sites (1.3×10²¹ cm⁻³)", "series": ["Dopants on 6.25% of the Mg sites of MgZnO₂ (1.3×10²¹ cm⁻³)", "Si on Mg in MgZnO₂"], "host": {"name": "MgZnO₂", "space_group": "Pmc2_1", "conventional_vectors_ang": {"a": [-3.265, 0.0, 0.0], "b": [0.0, 5.614, 0.0], "c": [0.0, 0.0, -5.153]}, "about": "Its lattice was relaxed beforehand in our DFT code, with r²SCAN. It's an ordered model of an alloy whose real crystals are usually disordered.", "conduction_edge_at": "Γ", "valence_edge_at": "Γ"}, "cell": {"about": "One neutral dopant in a periodic cell with the undoped lattice, so the dopants form an ordered array, all of them substitutional, with no pairs, clusters or compensating defects. It doesn't show whether so much can be dissolved, or how much of it would be active in a real sample. In particular, one neutral dopant can't form a negative DX centre by taking another's electron.", "formula": "Mg15Zn16O32Si", "nearest_dopants_apart_ang": 10.0, "vectors_ang": [[6.529, 5.614, 5.153], [-6.529, -5.614, 5.153], [6.529, -5.614, -5.153]]}, "structure": {"method": "r²SCAN in VASP 6.6.1 (our patched build), on a k-mesh of 3×3×3, through Γ, with our own optimiser. PBEsol first relaxed 6 starts with no symmetry in a cell of 64 atoms: the dopant on its site, with its neighbours moved out or in, with a bond broken in either of two ways, and shaken. r²SCAN then relaxed the lowest few there, each with the symmetry that it nearly had, and the best once more with no symmetry and a bond stretched. That search was repeated in a cell of 32 atoms, where free electrons cost more, and its best form, if new, was tried too. A form with less symmetry is taken only if it's lower by about 0.03 eV. In r²SCAN, a dopant whose valence differs from the replaced atom's began with a moment, and unless one is given lost it, or was lower without it. A hybrid's own relaxation, which wasn't run, might trap a carrier that this leaves free.", "known_error": "The search can miss a lower form for a dopant with two or more spare electrons. ", "site": "Mg site, beside 4 O", "point_group": "m", "keeps_the_site's_symmetry": true, "dopant's_move_ang": 0.05, "bonds_ang": ["O 1.665", "O 1.665", "O 1.665", "O 1.666"], "the_replaced_atom's_bonds_ang": ["O 1.957", "O 1.957", "O 1.967", "O 1.973"], "atoms_near_the_dopant_ang": ["Si 0.000 0.000 0.000", "O 1.382 0.775 0.512", "O 0.000 -0.039 -1.665", "O -1.382 0.774 0.512", "O 0.000 -1.564 0.573", "Mg 0.000 -1.899 -2.530", "Mg 0.000 -1.853 2.607", "Zn -1.684 0.974 -2.560", "Zn 1.684 0.974 -2.560", "O 0.000 -0.009 3.233", "Mg 3.247 0.021 0.020", "Mg -3.247 0.021 0.020", "Zn 1.613 0.944 2.668", "Zn -1.613 0.944 2.668", "Zn 1.704 -2.799 0.007", "Zn -1.704 -2.799 0.007", "Zn 1.598 2.862 0.011", "Zn -1.598 2.862 0.011", "O -1.635 -2.769 -1.956", "O 1.635 -2.769 -1.956", "O -3.260 -0.013 -1.941", "O 3.260 -0.013 -1.941", "O 3.273 -1.826 0.645", "O -3.273 -1.826 0.645", "O -1.622 2.831 -1.960", "O 1.622 2.831 -1.960", "O 0.000 3.796 0.646"]}, "lattice_strain": {"method": "r²SCAN in VASP 6.6.1 (our patched build): the doped cell's stress, less the undoped cell's and corrected for the plane waves' cutoff and the forces left on its atoms, over the host's stiffness. This is the strain that would free the cell, to first order, averaged over the dopant's orientations. It includes the free carriers' own effect. The bands below are at the undoped lattice, and the gap's further change is the undoped host's under this strain, in r²SCAN.", "known_error": "Against measured lattices, for 17 dopants in Si, Ge, diamond, GaAs, GaSb and two oxides, the median error in the strain over the dopants' density was 0.25 Å³, or 9%, with every sign right, which passed our check. In those oxides, Nb's in SrTiO₃ was 1% too large, and Sn's in In₂O₃ 37% too small. It has no layered host.", "mean_linear_strain_percent": 0.227, "by_axis_percent": {"along a": -0.049, "along b": 0.147, "along c": 0.583}, "linear_strain_over_the_dopants'_density_ang3": 1.72, "gap's_further_change_eV": -0.031}, "bands": {"method": "Each method is a self-consistent run in VASP 6.6.1 (our patched build) on the structure above, with a Gaussian smearing of 0.08 eV and no spin–orbit coupling. Our own script unfolds its orbitals by projecting them on the host's Bloch states. A doped cell's band edge is where most of the weight of the host's edge state has gone, so the dopant's own states may lie in the gap beyond it. Where the dopant splits degenerate states, an edge or valley is the mean of those that fold onto one k-point of the cell. Changes are from the same cell with no dopant, and an edge's own shift is against the mean potential at the cores of the host's atoms beyond the dopant's neighbours. A share on an atom is that of the weight within all the atoms' spheres. Carriers count as free where over half of their orbital (or 35%, if that gives a whole number of them) lies on the host's few states nearest the edge, or nearly all on its nearest dozen, and the edge itself holds some. Two filled orbitals that share one such state evenly count as one. The plane waves reach 430 eV, with the PAW files Mg_GW, O_GW, Si_GW and Zn_GW. The undoped host's Fermi surface for that many carriers comes from fine k-meshes of its primitive cell, in the same method, at 0 K, and gives the rigid bands' values. The unfolded band's shift and slope at one pair of k-points then give the values with the dopant, and those with the same carriers in a uniform background in its place. Those points lie away from the array's Bragg planes, on HSE06's surface for the nearest of 0.5, 1, 2 or 3 carriers in the cell. An ordered array also slows an orbital just by mixing in the host's states that it folds nearby, as a random alloy wouldn't. So the slope is divided by that which the same mixture of up to 14 of the nearest would have in the rigid bands. The Fermi level and the edges keep the array's repulsion between those states, except among nearly level ones, whose mean is taken. The optical mass is ne²/ε₀ωp², with ωp unscreened, so a measured plasma edge lies lower by about √ε∞. It has no enhancement by phonons. None of these functionals has the carriers' dynamical screening, which narrows a real doped crystal's gap, and only the hybrid has part of their exchange. The absorption edge is the lowest vertical transition that the carriers don't block, whether or not it's allowed, with no excitons or band tails. The band that holds no carriers is taken to shift as its edge does. The array folds host states near the conduction edge onto each other, and the dopant's self-consistent potential mixes them. The scattering potential is the root-mean-square matrix element between those that first become nearly level, about 1.26 eV from the edge and 0.74 Å⁻¹ apart, times the cell's volume. Where a second band is nearly level at the same wavevector, the mean includes the element with it too, which may be zero by symmetry. In the Born approximation the rate of scattering between them goes as its square. It isn't a mobility, and says nothing of scattering between other states. It's left out where the dopant mixes them strongly with further levels.", "known_error": "The masses missed our check against measured plasma energies: for 10 pairs of host and dopant, HSE06's median error was 32%, and the meta-GGAs' 19 to 34%. In HSE06, Mo in In₂O₃ got no mass, and counts as a miss. P in Ge was within 1%, Sn in In₂O₃ about 10% too light, C in GaAs 45% too heavy, and Nb in SrTiO₃ 65% too light. Two labs' masses for Al in ZnO themselves differ by a factor of 1.8. The rise of the absorption edge, or of the Fermi level over the valence edge, missed our check: for 10 donors in oxides and GaN, HSE06's was always above the measured one, by a median of 0.24 eV, or 82%, and the meta-GGAs' by 0.23 to 0.29 eV. It had the right order in 39 of the 41 pairs of one lab's samples that differ by over 0.05 eV. The gap's narrowing by carriers missed our check: for Si in β-Ga₂O₃ and Zn in GaAs, HSE06 gave only about 12% of that inferred from measurements, and the meta-GGAs about 5%. In our tests on F in ZnO and Al in Si, a cutoff of 620 eV with finer grids moved the meta-GGAs' change of gap, Fermi level and mass by at most 1%. For Al in 54 atoms of Si, a finer k-mesh moved HSE06's by 3%, 1% and under 1%. The array's shape matters. For 147 dopants in two shapes of cell, scaled to one concentration, r²SCAN's change of gap differed by a median of 0.012 eV (28% of it), and for one in ten by over 0.04 eV, or more than its own size. Between two shapes of cell, for 120 donors and acceptors in r²SCAN, the dopant's effect on the Fermi level differed by a median of 0.006 eV (2% of its depth), and for one in ten by over 0.04 eV (9%). Its effect on the mass differed by under 4% of the mass for nine in ten.", "HSE06, a screened hybrid": {"k_mesh": "2×2×2, shifted off Γ", "spin": "It was run without spin.", "outcome": "Each dopant gives 2 free electrons to the host's conduction band, or 2.6×10²¹ cm⁻³.", "undoped_gap_eV": 3.844, "gap_change_eV": -0.357, "conduction_edge": {"shift_eV": -0.428, "weight_kept_percent": 96, "on_the_dopant_percent": 1.4}, "valence_edge": {"shift_eV": -0.071, "weight_kept_percent": 87, "on_the_dopant_percent": 0.1}, "free_electrons": {"with_the_dopant": {"fermi_level_above_the_conduction_edge_eV": 1.625, "fermi_level_above_the_valence_edge_eV": 5.112, "absorption_edge's_rise_eV": 1.289, "optical_mass_in_electron_masses": 0.558, "unscreened_plasma_energy_eV": 2.56}, "undoped_in_a_uniform_background": {"gap_change_eV": -0.3, "fermi_level_above_the_conduction_edge_eV": 1.69, "absorption_edge's_rise_eV": 1.411, "optical_mass_in_electron_masses": 0.548, "unscreened_plasma_energy_eV": 2.58}, "undoped_with_rigid_bands": {"fermi_level_above_the_conduction_edge_eV": 1.589, "absorption_edge's_rise_eV": 1.609, "optical_mass_in_electron_masses": 0.575, "optical_mass_by_axis": {"along a": 0.566, "along b": 0.584, "along c": 0.574}, "unscreened_plasma_energy_eV": 2.52, "states_at_the_fermi_level_per_eV_cm3": 3.3e+21}}, "band_at_the_fermi_surface": {"slope_over_the_undoped_band's": 1.03, "with_only_the_seven_nearest_put_down_to_the_array": 1.03, "with_the_array's_own_slowing": 0.97, "weight_kept_percent": 89, "on_the_dopant_percent": 1.5, "mostly_in_its_shell": "s", "on_the_replaced_atom_when_undoped_percent": 0.6}, "scattering_potential_for_electrons_eV_ang3": 68.0}, "r²SCAN, a meta-GGA": {"k_mesh": "3×3×3, through Γ", "spin": "It was run without spin.", "outcome": "Each dopant gives 2 free electrons to the host's conduction band, or 2.6×10²¹ cm⁻³.", "undoped_gap_eV": 2.658, "gap_change_eV": -0.129, "conduction_edge": {"shift_eV": -0.196, "weight_kept_percent": 96, "on_the_dopant_percent": 1.3}, "valence_edge": {"shift_eV": -0.067, "weight_kept_percent": 87, "on_the_dopant_percent": 0.1}, "free_electrons": {"with_the_dopant": {"fermi_level_above_the_conduction_edge_eV": 1.518, "fermi_level_above_the_valence_edge_eV": 4.048, "absorption_edge's_rise_eV": 1.406, "optical_mass_in_electron_masses": 0.614, "unscreened_plasma_energy_eV": 2.44}, "undoped_in_a_uniform_background": {"gap_change_eV": -0.061, "fermi_level_above_the_conduction_edge_eV": 1.576, "absorption_edge's_rise_eV": 1.531, "optical_mass_in_electron_masses": 0.599, "unscreened_plasma_energy_eV": 2.47}, "undoped_with_rigid_bands": {"fermi_level_above_the_conduction_edge_eV": 1.563, "absorption_edge's_rise_eV": 1.579, "optical_mass_in_electron_masses": 0.601, "optical_mass_by_axis": {"along a": 0.591, "along b": 0.612, "along c": 0.599}, "unscreened_plasma_energy_eV": 2.47, "states_at_the_fermi_level_per_eV_cm3": 3.4e+21}, "rigid_bands'_change_with_spin_orbit_coupling": {"fermi_level's_depth_eV": -0.001, "optical_mass_percent": 0}}, "band_at_the_fermi_surface": {"slope_over_the_undoped_band's": 0.98, "with_only_the_seven_nearest_put_down_to_the_array": 0.98, "with_the_array's_own_slowing": 0.93, "weight_kept_percent": 91, "on_the_dopant_percent": 1.4, "mostly_in_its_shell": "s", "on_the_replaced_atom_when_undoped_percent": 0.5}, "scattering_potential_for_electrons_eV_ang3": 48.0}, "TASK, a meta-GGA made for band gaps": {"k_mesh": "3×3×3, through Γ", "spin": "It was run without spin.", "outcome": "Each dopant gives 2 free electrons to the host's conduction band, or 2.6×10²¹ cm⁻³.", "undoped_gap_eV": 3.779, "gap_change_eV": -0.255, "conduction_edge": {"shift_eV": -0.315, "weight_kept_percent": 96, "on_the_dopant_percent": 1.3}, "valence_edge": {"shift_eV": -0.06, "weight_kept_percent": 87, "on_the_dopant_percent": 0.1}, "free_electrons": {"with_the_dopant": {"fermi_level_above_the_conduction_edge_eV": 1.438, "fermi_level_above_the_valence_edge_eV": 4.961, "absorption_edge's_rise_eV": 1.197, "optical_mass_in_electron_masses": 0.607, "unscreened_plasma_energy_eV": 2.45}, "undoped_in_a_uniform_background": {"gap_change_eV": -0.182, "fermi_level_above_the_conduction_edge_eV": 1.512, "absorption_edge's_rise_eV": 1.344, "optical_mass_in_electron_masses": 0.593, "unscreened_plasma_energy_eV": 2.48}, "undoped_with_rigid_bands": {"fermi_level_above_the_conduction_edge_eV": 1.484, "absorption_edge's_rise_eV": 1.498, "optical_mass_in_electron_masses": 0.599, "optical_mass_by_axis": {"along a": 0.585, "along b": 0.621, "along c": 0.593}, "unscreened_plasma_energy_eV": 2.47, "states_at_the_fermi_level_per_eV_cm3": 3.4e+21}}, "band_at_the_fermi_surface": {"slope_over_the_undoped_band's": 0.99, "with_only_the_seven_nearest_put_down_to_the_array": 0.98, "with_the_array's_own_slowing": 0.9, "weight_kept_percent": 87, "on_the_dopant_percent": 1.6, "mostly_in_its_shell": "s", "on_the_replaced_atom_when_undoped_percent": 0.4}, "scattering_potential_for_electrons_eV_ang3": 66.0}, "LAK, a meta-GGA made for gaps and bonding": {"k_mesh": "3×3×3, through Γ", "spin": "It was run without spin.", "outcome": "Each dopant gives 2 free electrons to the host's conduction band, or 2.6×10²¹ cm⁻³.", "undoped_gap_eV": 2.852, "gap_change_eV": -0.113, "conduction_edge": {"shift_eV": -0.177, "weight_kept_percent": 96, "on_the_dopant_percent": 1.3}, "valence_edge": {"shift_eV": -0.064, "weight_kept_percent": 87, "on_the_dopant_percent": 0.1}, "free_electrons": {"with_the_dopant": {"fermi_level_above_the_conduction_edge_eV": 1.505, "fermi_level_above_the_valence_edge_eV": 4.244, "absorption_edge's_rise_eV": 1.405, "optical_mass_in_electron_masses": 0.61, "unscreened_plasma_energy_eV": 2.45}, "undoped_in_a_uniform_background": {"gap_change_eV": -0.028, "fermi_level_above_the_conduction_edge_eV": 1.56, "absorption_edge's_rise_eV": 1.545, "optical_mass_in_electron_masses": 0.595, "unscreened_plasma_energy_eV": 2.48}, "undoped_with_rigid_bands": {"fermi_level_above_the_conduction_edge_eV": 1.553, "absorption_edge's_rise_eV": 1.566, "optical_mass_in_electron_masses": 0.596, "optical_mass_by_axis": {"along a": 0.587, "along b": 0.606, "along c": 0.595}, "unscreened_plasma_energy_eV": 2.47, "states_at_the_fermi_level_per_eV_cm3": 3.4e+21}}, "band_at_the_fermi_surface": {"slope_over_the_undoped_band's": 0.98, "with_only_the_seven_nearest_put_down_to_the_array": 0.98, "with_the_array's_own_slowing": 0.93, "weight_kept_percent": 91, "on_the_dopant_percent": 1.4, "mostly_in_its_shell": "s", "on_the_replaced_atom_when_undoped_percent": 0.6}, "scattering_potential_for_electrons_eV_ang3": 49.0}, "agreement": "The methods agree on the number of free carriers. At the undoped lattice the gap narrows in HSE06, r²SCAN, TASK and LAK. Against the rigid bands', the optical mass changes by no more than 8% in HSE06, r²SCAN, TASK and LAK."}, "run_times": ["PBEsol relaxation of a doped cell in VASP, 12 runs (32 to 64 atoms): 103 to 918 s each on 8 vCPUs (AMD EPYC).", "r²SCAN relaxation of a doped cell in VASP, 7 runs (32 to 64 atoms): 843 to 3,582 s each on 32 vCPUs (AMD EPYC, Intel Xeon).", "r²SCAN relaxation of a doped cell in VASP (32 atoms): 1,899 s on 16 vCPUs (AMD EPYC).", "r²SCAN bands of the doped cell in VASP (64 atoms): 470 s on 32 vCPUs (AMD EPYC).", "r²SCAN bands of the undoped cell in VASP (64 atoms): 332 s on 32 vCPUs (Intel Xeon).", "r²SCAN bands of the undoped cell with carriers in a uniform background in VASP (64 atoms): 418 s on 32 vCPUs (Intel Xeon).", "TASK bands of the doped cell in VASP (64 atoms): 646 s on 32 vCPUs (AMD EPYC).", "TASK bands of the undoped cell in VASP (64 atoms): 466 s on 32 vCPUs (Intel Xeon).", "TASK bands of the undoped cell with carriers in a uniform background in VASP (64 atoms): 549 s on 32 vCPUs (Intel Xeon).", "LAK bands of the doped cell in VASP (64 atoms): 372 s on 32 vCPUs (AMD EPYC).", "LAK bands of the undoped cell in VASP (64 atoms): 356 s on 32 vCPUs (AMD EPYC).", "LAK bands of the undoped cell with carriers in a uniform background in VASP (64 atoms): 469 s on 32 vCPUs (AMD EPYC).", "HSE06 bands of the doped cell in VASP (64 atoms): 3,139 s on 32 vCPUs (AMD EPYC).", "HSE06 bands of the undoped cell in VASP (64 atoms): 3,241 s on 32 vCPUs (AMD EPYC).", "HSE06 bands of the undoped cell with carriers in a uniform background in VASP (64 atoms): 1,967 s on 32 vCPUs (AMD EPYC).", "r²SCAN stress of the doped cell in VASP (64 atoms): 1,057 s on 16 vCPUs (AMD EPYC).", "r²SCAN stress of the undoped cell in VASP (64 atoms): 757 s on 16 vCPUs (AMD EPYC)."]}